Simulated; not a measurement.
{"formula": "RuBi4", "space_group": "P4/nbm", "property": "Bader charges", "method": {"name": "r²SCAN+rVV10, with Bader's analysis of the density", "program": "our DFT code", "known_error": "In our tests on over 100 crystals, our DFT code's and VASP's mean charges of an element differed by 0.01 e in the median, and by about 0.3 e at most, in perchlorates, where our DFT code's match a calculation with all the electrons."}, "notes": ["A Bader charge is not an oxidation state: in a salt it's usually smaller, and in an alloy it also counts how the atoms share the space.", "Our own script averages the atoms' charges, and gives any maximum of the density on a bond between two like atoms of a non-metal or metalloid to those atoms.", "Electrons between the atoms, as in an electride, count as an atom's unless the density has a maximum there.", "The values leave out spin–orbit coupling."], "values": {"mean_charges_e": {"Ru": -0.51, "Bi": 0.13}, "mean_basin_volumes_Å3": {"Ru": 20.1, "Bi": 28.1}}, "structure": {"origin_choice": 2, "cell": {"a": 6.65, "c": 5.998}, "sites": [["Ru", "2a", 0.25, 0.25, 0], ["Bi", "8m", 0.0776, 0.9224, 0.2452]], "relaxed_in": "r²SCAN+rVV10", "starting_structure": "a calculated one, made by putting other elements into a structure from the Materials Project or the Crystallography Open Database and relaxing it with the learned potential PET-OMat"}, "ground_state": {"method": "r²SCAN+rVV10", "program": "our DFT code", "energy_above_hull_meV_per_atom": 77, "magnetic_order": "none"}, "run_times": {"this_property": ["Our DFT code, r²SCAN+rVV10 single point with Bader charges (10 atoms, 320 k-points): 28 s on 4 vCPUs (AMD EPYC)."]}}